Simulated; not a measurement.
{"formula": "CsSrH2F", "space_group": "P4/mmm", "property": "relaxed structure and formation energy", "method": {"name": "r²SCAN", "program": "dft", "known_error": "On compounds other than oxides and halides in our tests, it missed measured formation enthalpies by 0.06 eV per atom and volumes by 1.6% on average. Its competing phases and elements may have used any of our builds. Put on one zero, their energies agreed within 0.13 meV per atom in nine of ten, but about one magnetic run in fifty ended in another state."}, "notes": ["A learned potential took the relaxation's first steps, and DFT finished it. No distortion of lower symmetry was looked for, except any that an order of spins or orbitals brings, so the crystal may be unstable against one.", "The hull is built from a list of measured and predicted phases of these elements, in the same method. Most of those were relaxed by a learned potential and then loosely by DFT, which in a few left the potential's cell as it was.", "The formation energy leaves out zero-point energy, which matters with so much hydrogen.", "The formation energy is relative to bcc Cs, fcc Sr (ferromagnetic in r²SCAN, unlike the real metal; the moments lower that metal by about 8 meV per Sr atom), H₂ molecules and F₂ molecules.", "Our list of phases has no other structure of this formula, so none was compared.", "The gap in r²SCAN is typically 20 to 30% too narrow, by our tests."], "values": {"formation_energy_eV_per_atom": -1.545, "energy_above_hull_meV_per_atom": 30, "cohesive_energy_eV_per_atom": 3.15, "band_gap_eV": 3.18, "gap_is_direct": true, "least_direct_gap_eV": 3.18, "density_g_per_cm3": 3.58, "volume_Å3_per_atom": 22.38, "magnetic_order": "none", "dimensions_of_bonding": 3, "is_polar": false, "nearest_neighbours_Å": {"Sr–F": 2.38, "Sr–H": 2.42, "Cs–H": 3.4}, "neighbours": {"Cs": "8 H at 3.40 Å and 4 F at 3.43 Å [CsH₈F₄ cuboctahedron]", "Sr": "2 F at 2.38 Å (F–Sr–F 180°) and 4 H at 2.42 Å [SrF₂H₄ octahedron]", "H": "2 Sr at 2.42 Å (180° apart) and 4 Cs at 3.40 Å", "F": "2 Sr at 2.38 Å (180° apart) and 4 Cs at 3.43 Å"}, "lowest_mixture_of_other_formulas": [{"formula": "CsH", "space_group": "Fm-3m", "share_of_atoms": 0.4, "formation_energy_eV_per_atom": -0.26, "structure_is_from": "the Materials Project"}, {"formula": "SrF2", "space_group": "Fm-3m", "share_of_atoms": 0.3, "formation_energy_eV_per_atom": -4.24, "structure_is_from": "the Materials Project"}, {"formula": "SrH2", "space_group": "Pnma", "share_of_atoms": 0.3, "formation_energy_eV_per_atom": -0.661, "structure_is_from": "the Materials Project"}], "energy_above_that_mixture_meV_per_atom": 30}, "structure": {"cell": {"a": 4.845, "c": 4.767}, "sites": [["Cs", "1a", 0, 0, 0], ["Sr", "1d", 0.5, 0.5, 0.5], ["H", "2e", 0, 0.5, 0.5], ["F", "1c", 0.5, 0.5, 0]], "relaxed_in": "r²SCAN", "before_relaxation": {"source": "a calculated one from the Alexandria database", "space_group": "P4/mmm", "cell": {"a": 4.882, "c": 4.814}, "sites": [["Cs", "1a", 0, 0, 0], ["Sr", "1d", 0.5, 0.5, 0.5], ["H", "2e", 0, 0.5, 0.5], ["F", "1c", 0.5, 0.5, 0]]}}, "notes_on_the_results": {"notes": ["Through its 4 H and 2 F, Sr shares corners with 6 Sr (Sr–F/H–Sr 180°). That count leaves out Cs.", "No moments survive from a start with parallel spins.", "The band gap is direct, at M."]}, "run_times": {"relaxation_and_ground_state": ["The learned potential PET-MAD, first guess at the structure, which DFT may not use (5 atoms): 15 s on 4 vCPUs (AMD EPYC).", "r²SCAN single point, 2 runs (5 atoms): 9 s (5×5×5 k-mesh, spin-polarised) and 9 s (320 k-points) on 4 vCPUs (Intel Xeon).", "r²SCAN relaxation (5 atoms, 5×5×5 k-mesh, 4 steps): 10 s on 4 vCPUs (Intel Xeon).", "r²SCAN single point with band energies, 2 runs (5 atoms, 5×5×5 k-mesh): 3 s (bands at 3 k-points) and 8 s (bands at 58 k-points) on 4 vCPUs (Intel Xeon).", "Together these used 3.6 vCPU-minutes."]}}